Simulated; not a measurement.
{"formula": "HgGaAlTe4", "space_group": "I-4", "property": "refractive index and optical absorption", "method": {"name": "r²SCAN+rVV10 by independent particles, moved to HSE06's gap, without excitons, local fields, phonons or spin–orbit coupling", "program": "dft", "known_error": "In our tests on 54 crystals with direct gaps over 1.2 eV, it missed the refractive index measured below the gap by 3% on average, while Abbe numbers were about a quarter too high, and absorption near the edge was often only half the measured."}, "notes": ["If p, d or f levels of Hg and Te form a band edge, spin–orbit coupling mixes them, which can shrink the spread between polarisations.", "The onsets share the error of HSE06's gap. In our tests on 150 semiconductors to which it gave 1 to 4 eV, HSE06 missed the measured gap by 0.3 eV on average, and was up to about 1 eV too narrow in ionic ones.", "The remaining notes are on the crystal's structure and ground state.", "The gap in r²SCAN+rVV10 is typically 20 to 30% too narrow, by our tests.", "With spin–orbit coupling a gap in r²SCAN+rVV10 is usually too narrow, so it needn't be nearer the real one than the gap without."], "caution": "Some of these results are doubtful; see the notes after them.", "values": {"refractive_index_at_long_wavelengths": 2.97, "electronic_permittivity": 8.83, "refractive_index_at_589_nm": 3.55, "refractive_index_at_589_nm_by_polarisation": {"across c": 3.56, "along c": 3.54}, "birefringence_at_long_wavelengths": 0.043, "birefringence_at_589_nm": 0.02, "abbe_number": null, "onset_of_direct_absorption_at_1_per_μm_eV": 1.97, "onset_above_band_gap_eV": 0.06, "onset_of_direct_absorption_at_10_per_μm_eV": 2.58, "direct_absorption_at_589_nm_per_μm": 2.2, "efficiency_of_an_ideal_solar_cell_0.5_μm_thick_by_direct_absorption_percent": 22.1}, "structure": {"cell": {"a": 6.158, "c": 11.827}, "sites": [["Hg", "2a", 0, 0, 0], ["Ga", "2c", 0, 0.5, 0.25], ["Al", "2b", 0, 0, 0.5], ["Te", "8g", 0.2237, 0.2477, 0.6384]], "relaxed_in": "r²SCAN+rVV10", "starting_structure": "a calculated one from the Open Quantum Materials Database"}, "ground_state": {"method": "r²SCAN+rVV10", "program": "dft", "energy_above_hull_meV_per_atom": 2, "magnetic_order": "none"}, "notes_on_the_results": {"notes": ["Every transition is moved up by 0.38 eV, which makes the least direct gap 1.91 eV, as in HSE06. That is also its band gap.", "The transition across r²SCAN+rVV10's least direct gap, at Γ, is allowed: its Kane energy 2|p|²/m is 5.61 eV, as a mean over polarisations (8.4 across c and 0.00 along c). That is summed over the 2 transitions within about 0.03 eV of the lowest. Another strong transition lies only 0.13 eV higher, and isn't counted.", "Some polarisation reaches 1 per μm at 1.94 eV, and at 2.07 eV all of them do, a spread of 0.13 eV. By axis, it is first reached at 1.94 eV across c and 2.07 eV along c.", "Up to 9 eV, the mean ε₂, smoothed by 0.1 eV, has peaks of 13 at 2.9 eV, 12 at 4.0 eV and 12 at 5.1 eV.", "Light of 589 nm lies above the direct gap, so the index there is the real part of a complex one, which we haven't tested and which can change fast with the wavelength. The mean index rises by 0.7324 from 656 to 486 nm, for an Abbe number of 3.5, which doesn't count, since the crystal absorbs at or near those wavelengths.", "Sunlight (AM1.5G) offers 16.8 mA/cm² above the band gap of 1.91 eV, of which a film 500 nm thick on a mirror, with no reflection at its front, absorbs 15.0. With only the radiative loss of a perfect absorber with that gap, a film's efficiency would be 22.1%.", "Spin–orbit coupling, which is left out, narrows the least direct gap by 0.31 eV, and may move the onsets by as much. The absorption at 589 nm could then be much stronger. A solar cell's efficiency could be far from this one."]}, "run_times": {"this_property": ["HSE06 single point with band energies (7 atoms, 4×4×4 k-mesh, bands at 2 k-points): 13 s on 16 vCPUs (AMD EPYC).", "r²SCAN+rVV10 single point with independent-particle optics (7 atoms, 75 k-points, 90 bands, k·p interpolation between the k-points): 42 s on 4 vCPUs (Intel Xeon).", "r²SCAN+rVV10 single point with independent-particle optics (7 atoms, 75 k-points, 1 k-point for the optics, 15 empty bands): 43 s on 4 vCPUs (Intel Xeon).", "Together these used 9.1 vCPU-minutes."]}}